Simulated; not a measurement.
{"formula": "Ba2InRuO6", "space_group": "Fm-3m", "property": "electronic permittivity and Born charges", "method": {"name": "HSE06 perturbation theory, with the ions held, on the structure from r²SCAN, in its magnetic order and averaged over that order's domains", "program": "dft", "known_error": "In our tests of HSE06 on 15 magnetic insulators, beside four in which it gave no value or didn't finish, the electronic permittivity was typically 6% from the measured one, and no crystal's mean error was much over 10%, except in two compounds of Eu, whose values were 20 and 51% too high, but no tested crystal had a moment on a 4d or 5d metal."}, "notes": ["The indices and the reflectance, at normal incidence, hold well below the gap and above the vibrations, and the polarisability is by Clausius and Mossotti's relation.", "Tensors have x along a and y in the plane of a and b, and a Born tensor is that of the atom at its site's listed position, with a row for each direction of the field.", "The structure's stability wasn't tested in HSE06.", "The remaining notes are on the crystal's structure and ground state.", "r²SCAN can choose the wrong magnetic order, or give one to a crystal that really has none."], "caution": "Some of these results are doubtful; see the notes after them.", "structure": {"cell": {"a": 8.216}, "sites": [["Ba", "8c", 0.25, 0.25, 0.25], ["In", "4a", 0, 0, 0], ["Ru", "4b", 0.5, 0.5, 0.5], ["O", "24e", 0.2614, 0, 0]], "relaxed_in": "r²SCAN", "starting_structure": "a calculated one from the Alexandria database"}, "values": {"electronic_permittivity": 5.25, "refractive_index": 2.29, "principal_refractive_indices": [2.291, 2.291, 2.291], "birefringence": 0.0, "reflectance_below_the_gap": 0.154, "electronic_polarisability_Å3_per_formula_unit": 19.4, "electronic_permittivity_tensor": [[5.25, 0, 0], [0, 5.25, 0], [0, 0, 5.25]], "born_charges_e": [{"site": "Ba", "mean": 2.75}, {"site": "In", "mean": 4.92}, {"site": "Ru", "mean": 6.08}, {"site": "O", "mean": -2.75, "tensor": [[-4.64, 0, 0], [0, -1.8, 0], [0, 0, -1.8]]}]}, "ground_state": {"method": "r²SCAN", "program": "dft", "energy_above_hull_meV_per_atom": 0, "magnetic_order": "antiferromagnetic"}, "notes_on_the_results": {"notes": ["Where the gap without exact exchange is narrow or closed, as it is here, HSE06's electronic permittivity can be far off.", "The remaining notes are on the crystal's structure and ground state.", "Without a U, the gap in r²SCAN of a compound with moments on an open d shell can be several times too narrow.", "The ground state leaves out spin–orbit coupling, which is strong on Ru, and can change or remove the moments, and with them the order and any gap."]}, "run_times": {"this_property": ["HSE06 single point (20 atoms, 36 k-points, spin-polarised): 23 s on 16 vCPUs (AMD EPYC).", "HSE06 DFPT permittivity and Born charges with their ground state (20 atoms, 36 k-points, further k-points of its own for the field's response, spin-polarised): 6.7 min on 32 vCPUs (Intel Xeon).", "Together these used 3.7 vCPU-hours."]}}